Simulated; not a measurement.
{"formula": "ScTi4S8", "space_group": "R-3m", "property": "orbital make-up of the electronic states", "method": {"name": "r²SCAN, with Löwdin's projections of the states", "program": "our DFT code", "known_error": "In our tests on 61 crystals, our DFT code and VASP agreed within 0.05 eV on a centre and 1 point on a share nine times in ten, but another choice of orbitals often changes a share by 10 to 60% of itself, and typically moves a centre by 0.1 eV, or by 0.3 for an early metal's d and 0.7 for a metal's p."}, "notes": ["Our DFT code projects the states on free atoms' orbitals, made orthogonal by Löwdin's method, and our own script averages over energy, so counts and shares are approximate.", "A shell's centre is the mean energy of the middle 80% of its filled states, over all its element's atoms, and its marks are the means around their 10% and 90% points. Its count includes its share of the bonds, so a formally empty shell has one too.", "Energies are from the Fermi level, and states are counted down to −17 eV. A shell may have gaps between its marks, so its centre is a mean and needn't be a level. Weight in a distant band can pull a mark far out, and the centre too.", "Densities of states are of both spins, and are converged to about 5%, except beside narrow peaks and in dips. Those at the Fermi level are averaged over about 0.1 eV, so beside a steep edge they take in its tail.", "The rest of the states lies in shells that aren't named, such as most elements' outer s, or in no orbital, as between the atoms. Most metals' empty p shells aren't projected on, so their neighbours' counts and shares take in part of that weight.", "The d shell of Sc is wide enough to take in part of the neighbours' states, so its weight in the filled states and at the Fermi level can be too high."], "values": {"filled_shells": {"Sc 3d": {"electrons_per_atom": 1.8, "centre_eV": null, "lower_mark_eV": null, "upper_mark_eV": -0.7}, "Ti 3d": {"electrons_per_atom": 2.7, "centre_eV": -3.47, "lower_mark_eV": null, "upper_mark_eV": -0.3}, "S 3p": {"electrons_per_atom": 4.6, "centre_eV": -4.0, "lower_mark_eV": -5.7, "upper_mark_eV": -2.2}}, "states_at_the_fermi_level_per_eV_per_atom": 0.49, "mean_states_per_eV_per_atom_in_ranges_from_the_fermi_level": {"−1.5 to 0 eV": 0.18, "−0.3 to 0 eV": 0.4, "0 to 0.3 eV": 0.79, "0 to 1.5 eV": 0.99}, "shares_at_the_fermi_level_percent": {"Ti 3d": 78, "S 3p": 13, "Sc 3d": 6, "the rest": 4}, "states_at_the_fermi_level_per_eV_per_atom_of_its_element": {"Sc 3d": 0.35, "Ti 3d": 1.22, "S 3p": 0.099}}, "structure": {"cell": {"a": 6.87, "c": 18.087}, "sites": [["Sc", "3a", 0, 0, 0], ["Ti", "3b", 0, 0, 0.5], ["Ti", "9d", 0.5, 0, 0.5], ["S", "6c", 0, 0, 0.2433], ["S", "18h", 0.1647, 0.8353, 0.5802]], "relaxed_in": "r²SCAN", "starting_structure": "a calculated one from the Alexandria database"}, "ground_state": {"method": "r²SCAN", "program": "our DFT code", "energy_above_hull_meV_per_atom": 7, "magnetic_order": "none"}, "notes_on_the_results": {"notes": ["Part of Sc 3d lies far down, among the s bands, which pull its lower mark down to −10.6 eV, and can pull its centre too, which comes out at −4.17 eV, so neither is given as a value.", "Part of Ti 3d lies far down, among the s bands, which pull its lower mark down to −8.3 eV, so that isn't given as a value.", "Within 1.5 eV of the Fermi level the density of states, per eV and atom and averaged over about 0.1 eV, is highest (1.84) at +1.45 eV. Within 1.5 eV of the Fermi level it is lowest (0.012) at −1.00 eV."]}, "run_times": {"this_property": ["Our DFT code, r²SCAN single point with density of states (13 atoms, 7×7×7 k-mesh, 12×12×12 k-mesh for the density of states): 27 s on 16 vCPUs (AMD EPYC)."]}}